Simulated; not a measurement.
{"formula": "Sr2ZnBi2", "space_group": "Pbcm", "property": "refractive index and optical absorption", "method": {"name": "r²SCAN with spin–orbit coupling, by independent particles, with the shift that would give HSE06's gap without the coupling, and without excitons, local fields or phonons", "program": "dft", "known_error": "In our tests it missed 15 measured gaps of compounds of Tl, Pb or Bi by 0.4 eV on average, mostly too low, and eight refractive indices were 4% too high."}, "notes": ["Each transition is smeared by 0.1 eV, which limits how well an onset is placed.", "The remaining notes are on the crystal's structure and ground state.", "The ground state's two gaps alone don't show whether spin–orbit coupling has inverted the bands.", "Without spin–orbit coupling, the gap in r²SCAN+rVV10 of a compound of Pb, Bi or Po can be far wider than the real one, as it is in PbTe and Bi₂Te₃.", "With spin–orbit coupling a gap in r²SCAN+rVV10 is usually too narrow, unless the bands are inverted, so it needn't be nearer the real one than the gap without."], "values": {"refractive_index_at_long_wavelengths": 4.01, "electronic_permittivity": 16.1, "refractive_index_at_589_nm": 3.98, "refractive_index_at_589_nm_by_polarisation": {"along a": 4.3, "along b": 3.95, "along c": 3.71}, "birefringence_at_long_wavelengths": 1.004, "birefringence_at_589_nm": 0.586, "abbe_number": null, "onset_of_direct_absorption_at_1_per_μm_eV": 0.28, "onset_above_band_gap_eV": 0.02, "onset_of_direct_absorption_at_10_per_μm_eV": 1.32, "direct_absorption_at_589_nm_per_μm": 44, "efficiency_of_an_ideal_solar_cell_0.5_μm_thick_by_direct_absorption_percent": 3.1}, "structure": {"cell": {"a": 9.45, "b": 8.188, "c": 8.634}, "sites": [["Sr", "4c", 0.1065, 0.25, 0], ["Sr", "4c", 0.6372, 0.25, 0], ["Zn", "4d", 0.3812, 0.0804, 0.25], ["Bi", "4d", 0.1304, 0.9282, 0.25], ["Bi", "4d", 0.3673, 0.4132, 0.25]], "relaxed_in": "r²SCAN+rVV10", "starting_structure": "a calculated one from the Alexandria database"}, "ground_state": {"method": "r²SCAN+rVV10", "program": "dft", "energy_above_hull_meV_per_atom": 0, "magnetic_order": "none"}, "notes_on_the_results": {"notes": ["Every transition is moved up by 0.08 eV, which without the coupling would make the least direct gap 0.65 eV, as in HSE06. The coupling narrows r²SCAN's least direct gap by 0.37 eV, to 0.21 eV, which the shift makes 0.28 eV. It narrows r²SCAN's band gap by 0.38 eV, and the same change turns the 0.64 eV in HSE06 into 0.26 eV.", "Some polarisation reaches 1 per μm at 0.28 eV, and at 0.56 eV all of them do, a spread of 0.28 eV. By axis, it is first reached at 0.28 eV along a, 0.28 eV along b and 0.56 eV along c. In between, the strongest absorption falls back to 0.71 per μm, at 0.44 eV.", "Up to 7 eV, the mean ε₂, smoothed by 0.1 eV, has a peak of 16 at 2.2 eV.", "Light of 589 nm lies above the direct gap, so the index there is the real part of a complex one, which we haven't tested and which can change fast with the wavelength. The mean index doesn't rise from 656 nm to 486, where it is 4.19 and 3.24, so it has no Abbe number.", "Sunlight (AM1.5G) offers 69.0 mA/cm² above the band gap of 0.26 eV, of which a film 500 nm thick on a mirror, with no reflection at its front, absorbs 65.7. With only the radiative loss of a perfect absorber with that gap, a film's efficiency would be 3.1%.", "Without the coupling, by the same functional and shift, absorption would reach 1 per μm at 0.97 eV, which is 0.33 eV above its band gap of 0.64 eV; the spread between polarisations would be 0.64 eV; at 589 nm the absorption would be 40 per μm and the index 4.78; a film's efficiency would be 17.7%."]}, "run_times": {"this_property": ["r²SCAN single point (20 atoms, 3×3×3 k-mesh): 20 s on 4 vCPUs (AMD EPYC).", "r²SCAN single point (20 atoms, 72 k-points): 11 s on 16 vCPUs (AMD EPYC).", "r²SCAN single point with band energies, 2 runs (20 atoms, 36 k-points): 20 s (bands at 29 k-points) and 31 s (bands at 72 k-points) on 16 vCPUs (AMD EPYC).", "r²SCAN single point with band energies (20 atoms, 36 k-points, bands at 7 k-points): 30 s on 4 vCPUs (AMD EPYC).", "HSE06 single point with band energies (20 atoms, 24 k-points, bands at 4 k-points): 33 s on 32 vCPUs (AMD EPYC).", "r²SCAN+SOC single point with band energies (20 atoms, 36 k-points, with a search for the band edges over many further k-points): 47 s on 16 vCPUs (AMD EPYC).", "r²SCAN+SOC ground state and band symmetries (20 atoms, 4×4×4 k-mesh): 7.5 min on 16 vCPUs (AMD EPYC).", "r²SCAN+SOC single point with independent-particle optics (20 atoms, 54 k-points, 432-point k-mesh for the optics, 558 bands): 15 min on 16 vCPUs (AMD EPYC).", "r²SCAN single point with independent-particle optics (20 atoms, 54 k-points, 432-point k-mesh for the optics, 279 bands): 81 s on 16 vCPUs (AMD EPYC).", "r²SCAN single point with independent-particle optics (20 atoms, 54 k-points, 279 bands, k·p interpolation between the k-points): 4.3 min on 4 vCPUs (AMD EPYC).", "Together these used 7.4 vCPU-hours."]}}